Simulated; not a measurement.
{"formula": "Pt14CuIn", "space_group": "Amm2", "property": "Bader charges", "method": {"name": "r²SCAN, with Bader's analysis of the density", "program": "our DFT code", "known_error": "In our tests on over 100 crystals, our DFT code's and VASP's mean charges of an element differed by 0.01 e in the median, and by about 0.3 e at most, in perchlorates, where our DFT code's match a calculation with all the electrons."}, "notes": ["Sites are numbered by element in the order of the structure's list, and are given only where an element's atoms differ by 0.05 e or more.", "A Bader charge is not an oxidation state: in a salt it's usually smaller, and in an alloy it also counts how the atoms share the space.", "Our own script averages the atoms' charges, and gives any maximum of the density on a bond between two like atoms of a non-metal or metalloid to those atoms.", "Electrons between the atoms, as in an electride, count as an atom's unless the density has a maximum there.", "The values leave out spin–orbit coupling."], "values": {"mean_charges_e": {"Pt": -0.11, "Cu": 0.39, "In": 1.09}, "charges_of_unlike_sites_e": {"Pt1": -0.01, "Pt2": -0.03, "Pt3": -0.09, "Pt4": -0.05, "Pt5": -0.03, "Pt6": -0.27, "Pt7": -0.14}, "mean_basin_volumes_Å3": {"Pt": 15.9, "Cu": 10.6, "In": 12.6}}, "structure": {"cell": {"a": 9.266, "b": 5.526, "c": 9.589}, "sites": [["Pt", "2a", 0, 0, 0.0008], ["Pt", "2a", 0, 0, 0.5], ["Pt", "4c", 0.2506, 0, 0.6627], ["Pt", "4c", 0.2557, 0, 0.1647], ["Pt", "4d", 0, 0.2495, 0.2505], ["Pt", "4e", 0.5, 0.25, 0.0765], ["Pt", "8f", 0.2541, 0.2477, 0.4132], ["Cu", "2b", 0.5, 0, 0.3275], ["In", "2b", 0.5, 0, 0.8269]], "relaxed_in": "r²SCAN", "starting_structure": "a calculated one from the Alexandria database"}, "ground_state": {"method": "r²SCAN", "program": "our DFT code", "energy_above_hull_meV_per_atom": 53, "magnetic_order": "none"}, "run_times": {"this_property": ["Our DFT code, r²SCAN single point with Bader charges (16 atoms, 1,008 k-points): 2.5 min on 16 vCPUs (Intel Xeon)."]}}